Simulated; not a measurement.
{"formula": "ScFe4B2", "space_group": "Cmmm", "property": "magnetic ordering temperature, exchange couplings and magnons", "method": {"name": "r²SCAN linear response, with a classical Monte Carlo", "program": "The DFT code and UppASD 6.0.2"}, "notes": ["These values belong to the calculated collinear order, which may well not be the real one, and another order would have others.", "The spins are turned slightly, with all the electrons free to relax, and the energy is mapped on E = −Σ J e·e over pairs of unit vectors, so a positive J favours parallel spins.", "The Curie–Weiss temperature is much rougher than an ordering temperature, and can have the wrong sign where couplings compete.", "A coupling's neighbours are the number of such pairs that an atom of its first site has, on average.", "An element's sites are numbered as they come in the structure.", "The remaining notes are on the crystal's structure and ground state.", "r²SCAN puts the magnetic metals Cr, Fe and Co too low in energy beside many of their compounds, so one that has been made can seem unstable, most of all where that element is among its competing phases.", "r²SCAN can give a metal moments that are too large, or that the real one lacks, and can choose the wrong order."], "caution": "Some of these results are doubtful; see the notes after them.", "values": {"curie_temperature_K": 914, "mean_field_temperature_K": 1270, "curie_weiss_temperature_K": 1270, "model_keeps_the_order": true, "magnon_bandwidth_meV": 603, "spin_wave_stiffness_meV_Å2": 354, "exchange_stiffness_pJ_per_m": 16, "mean_spins_with_what_they_induce_μB": {"Fe1": 2.05, "Fe2": 2.19}, "chief_couplings": [{"pair": "Fe1–Fe2", "distance_Å": 2.4, "neighbours": 4, "J_meV": 48.1}, {"pair": "Fe1–Fe2", "distance_Å": 2.57, "neighbours": 2, "J_meV": 24.5}, {"pair": "Fe1–Fe2", "distance_Å": 5.19, "neighbours": 4, "J_meV": 4.9}, {"pair": "Fe1–Fe2", "distance_Å": 7.2, "neighbours": 4, "J_meV": 12.5}, {"pair": "Fe1–Fe1", "distance_Å": 2.72, "neighbours": 2, "J_meV": 11.8}, {"pair": "Fe1–Fe1", "distance_Å": 3.15, "neighbours": 2, "J_meV": 12.7}, {"pair": "Fe1–Fe1", "distance_Å": 4.8, "neighbours": 4, "J_meV": -15.9}, {"pair": "Fe1–Fe1", "distance_Å": 5.58, "neighbours": 2, "J_meV": -18.1}, {"pair": "Fe2–Fe2", "distance_Å": 2.72, "neighbours": 2, "J_meV": 7.3}, {"pair": "Fe2–Fe2", "distance_Å": 3.15, "neighbours": 2, "J_meV": 33.2}, {"pair": "Fe2–Fe2", "distance_Å": 4.8, "neighbours": 4, "J_meV": -15.3}]}, "structure": {"cell": {"a": 3.617, "b": 13.267, "c": 3.151}, "sites": [["Sc", "2a", 0, 0, 0], ["Fe", "4i", 0, 0.3265, 0], ["Fe", "4j", 0, 0.1735, 0.5], ["B", "4j", 0, 0.4329, 0.5]], "relaxed_in": "r²SCAN", "starting_structure": "a calculated one from the Alexandria database"}, "ground_state": {"method": "r²SCAN", "program": "dft", "energy_above_hull_meV_per_atom": 99, "magnetic_order": "ferromagnetic"}, "notes_on_the_results": {"notes": ["In this calculation it is a metal. The moments on Sc (0.27 μB) and B (0.14 μB) count as induced, and not as spins. Induced moments are by Hirshfeld's partitioning.", "All of one atom's couplings add up to: Fe1 +324, Fe2 +331 meV. The model fades them out between 12 and 24 Å, and each sum is of the faded ones, though the chief couplings are given whole.", "In the model this order is stable against every small turn, so no spiral, canting or other order lies lower.", "Couplings that oppose this order cancel 43% of those that favour it. The Monte Carlo's figure is sensitive to errors in that share.", "The magnons are from linear spin-wave theory without anisotropy. Their stiffness is the geometric mean of three principal values that run from 130 to 700 meV Å². The higher magnons would be broadened by the electrons' spin flips.", "The response is on a k-mesh of 1,280 points, with a smearing of 0.1 eV.", "A metal's distant couplings converge slowly. In our test on 142 metals of up to 16 atoms, by the force theorem, a k-mesh 1.5 times as fine, with the couplings faded out by 36 Å, changed the mean-field temperature by a median 1%. It changed those stiffnesses and magnon speeds that we would give as values by a median 3%, and one in ten by over 14%, and it reversed the order's stability against small turns in 9 of the metals."]}, "run_times": {"this_property": ["r²SCAN single point (7 atoms, 224 k-points, spin-polarised, light settings): 8 s on 4 vCPUs (AMD EPYC).", "r²SCAN single point with exchange couplings (7 atoms, 1,280 k-points, spin-polarised): 14 min on 8 vCPUs (Intel Xeon).", "UppASD, classical Heisenberg Monte Carlo temperature scan with the model's ground state and spin waves (4 spins and 6,196 couplings per cell, supercells of some thousands of spins): 21 min on 4 vCPUs (AMD EPYC).", "Together these used 3.3 vCPU-hours."]}}